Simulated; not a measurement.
{"material": "amorphous SiO₂/largely crystalline HfO₂ with an oxide layer of 75% In and 25% Ca", "family": "dipole layers between amorphous silica and largely crystalline hafnia", "design": {"dopant": "Ca", "codopant": "In", "share": 75}, "added_cations_1e14_per_cm2": {"Ca": 1.81, "In": 5.44}, "method": "Learned potentials made this structure. NEP89 quenched the two films, and PET-MAD relaxed them, and then, with every mass set to 25 u, melted the middle of the stack at 5000 K, held it at 3200 K for 4.5 ps, cooled it to 1400 K in 9 ps and then to 100 K, and relaxed it. r²SCAN at 500 eV (PAW, Γ point, dipole correction) then relaxed it for up to 12 steps, towards 0.12 eV/Å. Atoms tagged 0 stayed where the potentials put them, and those tagged 2 moved as one body. The undoped stacks' and crystalline oxides' values were calculated beforehand in the DFT code, with the same PAW files. A threshold shift is the vacuum step of a blank, which is the same stack with a layer of HfO₂, less this stack's.", "check_against_measurements": "This method missed its check: for six elements, differences between mean shifts were 0.32 V off, where 0.25 was allowed and predicting no change gives 0.44. That supports a large change's direction, and not its size. The other quantities are unchecked. No measured shift was compared for Ca. No measured shift was compared for In.", "limits": "There is no silicon channel, gate metal or fixed charge, and the layer was put at the interface by hand. The potentials have no explicit long-range electrostatics. PET-MAD's energies favour large dipoles more than r²SCAN's do, so it probably exaggerates differences between layers. The slab's free faces can set its gap. The melt's height is fixed by an assumed volume for each oxide, which the added thickness mostly repeats.", "note": "This is one small glass. Its step scatters from glass to glass by 0.6 to 1.2 V, depending on the layer, so only the mean of many is a prediction. A state's shares are as the DFT code divides it among the atoms, and another division would give other shares.", "zero_of_the_shifts": "The blank only adds HfO₂ to HfO₂, which should shift nothing, yet its vacuum step lies 0.26 ± 0.05 V from that of the stack with no layer, for an unknown cause. So the zero of these shifts is unsure by about that much, and those from the blank were mostly more negative than the measured ones.", "threshold_shift_of_all_cells_V": {"mean": -0.485, "standard_error": 0.079, "cells": 127, "mean_from_the_stack_with_no_layer": -0.219}, "r2SCAN": {"vacuum_step_hafnia_less_silica_eV": -0.372, "slab_gap_eV": 3.143, "highest_filled_state_shares": {"O": 0.95, "Si": 0.0, "Hf": 0.04, "Ca": 0.0, "In": 0.01}, "lowest_empty_state_shares": {"O": 0.56, "Si": 0.04, "Hf": 0.03, "Ca": 0.01, "In": 0.36}, "threshold_shift_V": -1.482, "largest_force_left_eV_per_angstrom": 0.079, "dopants": {"Ca": {"effective_coordination_number": 5.43, "oxygen_bond_angstrom": 2.347, "share_of_its_oxygens_on_Si": 0.73, "share_of_its_oxygens_on_Hf": 0.36}, "In": {"effective_coordination_number": 4.54, "oxygen_bond_angstrom": 2.108, "share_of_its_oxygens_on_Si": 0.64, "share_of_its_oxygens_on_Hf": 0.48}}, "Si_O_Si_bridges": 39, "oxygens_on_one_Si": 18, "O_O_bonds": 0}, "structure_from_the_learned_potentials": {"cell_angstrom": [10.5, 10.5, 29.0], "elements": "O O O O O O O O O O Si O O Si O Si O Si Si Si O O Si O Si Si O O O O O O O O O Si Si Si Si O O O O Si Si Si Si O O O O O O Si O Si Si Si O Si Si O O O Si O O O O O O O Hf O O Hf O O O Hf Hf O Hf O Hf Hf Hf Hf O Hf O O Hf O O O Hf Hf Hf O O O O O O O O O O O O Hf Hf O Hf Hf O O O Hf O O Hf O O O O O Hf O O O O O O Hf O O Hf O O O O Hf O O O Ca O O O O In In In Ca In O In O O In O", "tags": "0000001010011001100101110011100000010111111100110101001010111010101111111112112222111122112121221122222111122212112212111111212121221221221122221111111111111111111", "positions_angstrom": [[5.554, 1.892, 6.4], [6.562, 4.452, 5.892], [10.26, 9.547, 7.838], [0.335, 1.472, 8.957], [4.855, 10.169, 7.765], [3.696, 0.195, 5.424], [3.392, 9.119, 10.195], [0.95, 10.071, 5.511], [4.704, 7.621, 16.044], [6.982, 8.707, 7.866], [5.445, 3.518, 6.695], [2.698, 8.645, 13.671], [10.047, 4.342, 14.0], [2.313, 3.588, 6.328], [0.058, 5.784, 8.103], [3.379, 7.578, 9.658], [1.726, 6.213, 12.518], [0.138, 5.9, 6.489], [1.889, 1.726, 8.56], [3.817, 9.733, 13.252], [4.656, 7.613, 8.67], [1.922, 7.299, 9.02], [9.908, 7.647, 15.276], [7.847, 3.618, 9.843], [2.177, 0.62, 5.884], [10.296, 10.442, 9.166], [8.2, 5.004, 11.964], [9.904, 0.019, 12.965], [8.808, 2.162, 11.804], [8.821, 9.131, 5.807], [3.919, 3.954, 6.237], [5.776, 3.847, 8.285], [0.394, 7.495, 6.139], [2.238, 0.575, 7.493], [6.264, 9.827, 5.624], [9.392, 4.643, 15.408], [7.304, 8.705, 6.252], [2.572, 10.447, 10.589], [0.743, 6.234, 9.496], [10.077, 3.925, 16.713], [9.089, 10.478, 10.253], [6.343, 5.664, 10.306], [2.91, 0.135, 12.169], [2.582, 5.381, 11.432], [7.601, 5.665, 6.335], [6.919, 4.729, 9.089], [7.787, 3.379, 11.462], [7.399, 10.345, 12.179], [7.612, 5.646, 7.957], [3.646, 6.489, 10.814], [9.173, 5.46, 5.888], [8.058, 1.33, 15.746], [2.057, 3.175, 7.876], [10.387, 9.056, 6.295], [1.032, 9.937, 10.252], [5.102, 0.3, 6.281], [6.467, 9.138, 11.632], [5.566, 8.991, 8.631], [1.536, 4.982, 10.209], [3.06, 4.336, 15.888], [6.888, 6.112, 11.785], [7.103, 7.134, 5.798], [5.138, 9.109, 12.554], [1.957, 2.213, 5.462], [8.846, 0.519, 11.826], [1.336, 4.87, 5.978], [6.034, 9.44, 10.108], [7.257, 7.697, 11.734], [3.295, 4.061, 11.951], [10.286, 6.86, 10.647], [2.823, 1.355, 9.839], [6.476, 9.539, 17.565], [4.8, 2.874, 18.23], [6.626, 1.735, 18.043], [8.196, 6.824, 19.894], [1.227, 7.118, 22.043], [6.583, 6.952, 17.872], [8.422, 4.367, 19.03], [8.227, 5.753, 23.519], [9.977, 4.453, 23.148], [4.73, 1.869, 22.046], [4.73, 5.75, 23.515], [10.006, 5.562, 19.464], [8.2, 1.496, 20.04], [1.0, 2.697, 17.718], [8.278, 8.254, 18.169], [6.475, 9.702, 23.145], [6.48, 4.457, 23.146], [4.299, 0.066, 14.558], [6.511, 0.294, 19.484], [6.476, 8.23, 21.753], [8.851, 8.806, 15.738], [1.226, 1.868, 22.048], [9.966, 6.99, 18.081], [1.226, 8.558, 23.568], [8.225, 0.5, 23.523], [4.73, 8.168, 18.021], [9.901, 0.403, 19.49], [9.975, 9.704, 23.146], [2.978, 2.979, 21.762], [9.977, 2.98, 21.76], [8.224, 8.559, 23.565], [4.731, 3.31, 23.573], [4.77, 6.871, 19.745], [2.888, 7.078, 17.982], [4.692, 4.362, 19.71], [4.762, 1.627, 19.896], [4.724, 0.5, 23.518], [9.977, 8.229, 21.756], [2.977, 8.231, 21.756], [3.521, 4.471, 17.489], [8.227, 7.118, 22.041], [3.006, 5.543, 19.328], [0.874, 0.826, 16.203], [4.726, 7.118, 22.042], [2.978, 4.453, 23.148], [1.103, 1.623, 19.832], [1.228, 5.749, 23.517], [9.704, 1.843, 18.036], [6.489, 5.511, 19.365], [0.854, 8.028, 16.0], [1.175, 4.378, 18.971], [1.157, 8.262, 18.204], [7.858, 4.109, 15.646], [8.228, 3.31, 23.573], [8.089, 9.503, 19.676], [9.974, 5.701, 21.561], [9.947, 9.506, 18.002], [8.227, 1.867, 22.048], [2.875, 1.833, 18.12], [1.226, 3.307, 23.576], [2.97, 0.452, 21.562], [4.735, 1.812, 16.4], [2.977, 5.702, 21.562], [9.973, 0.451, 21.563], [2.957, 0.272, 19.435], [4.727, 8.558, 23.569], [6.474, 0.452, 21.562], [8.099, 3.058, 17.415], [1.322, 9.588, 19.686], [1.224, 0.499, 23.52], [6.479, 5.702, 21.558], [6.48, 2.98, 21.759], [2.976, 9.705, 23.146], [9.173, 6.25, 15.692], [2.161, 2.99, 15.901], [6.294, 4.24, 17.714], [0.828, 8.586, 12.233], [2.976, 9.612, 17.562], [5.989, 5.855, 13.09], [6.374, 3.032, 12.101], [10.06, 7.55, 13.671], [2.92, 0.851, 16.016], [2.801, 7.419, 15.326], [9.7, 0.228, 15.196], [6.202, 5.79, 15.771], [10.209, 5.742, 12.539], [4.482, 4.316, 15.063], [6.228, 0.495, 16.037], [2.137, 5.538, 15.411], [4.723, 9.632, 19.504], [4.932, 4.048, 13.085], [1.258, 6.827, 19.911]]}, "structure_after_r2SCAN": {"cell_angstrom": [10.5, 10.5, 29.0], "elements": "O O O O O O O O O O Si O O Si O Si O Si Si Si O O Si O Si Si O O O O O O O O O Si Si Si Si O O O O Si Si Si Si O O O O O O Si O Si Si Si O Si Si O O O Si O O O O O O O Hf O O Hf O O O Hf Hf O Hf O Hf Hf Hf Hf O Hf O O Hf O O O Hf Hf Hf O O O O O O O O O O O O Hf Hf O Hf Hf O O O Hf O O Hf O O O O O Hf O O O O O O Hf O O Hf O O O O Hf O O O Ca O O O O In In In Ca In O In O O In O", "tags": "0000001010011001100101110011100000010111111100110101001010111010101111111112112222111122112121221122222111122212112212111111212121221221221122221111111111111111111", "positions_angstrom": [[5.554, 1.892, 6.4], [6.562, 4.452, 5.892], [10.26, 9.547, 7.838], [0.335, 1.472, 8.957], [4.855, 10.169, 7.765], [3.696, 0.195, 5.424], [3.394, 9.139, 10.137], [0.95, 10.071, 5.511], [4.231, 7.309, 15.607], [6.982, 8.707, 7.866], [5.445, 3.518, 6.695], [2.451, 8.484, 13.239], [9.862, 3.985, 13.655], [2.313, 3.588, 6.328], [0.058, 5.784, 8.103], [3.37, 7.591, 9.643], [1.792, 5.872, 12.606], [0.138, 5.9, 6.489], [1.889, 1.726, 8.56], [3.676, 9.513, 13.075], [4.656, 7.613, 8.67], [1.936, 7.296, 8.96], [9.534, 7.345, 14.928], [7.867, 3.607, 9.789], [2.177, 0.62, 5.884], [10.296, 10.442, 9.166], [8.104, 4.922, 11.908], [9.761, -0.11, 12.954], [8.771, 2.073, 11.706], [8.821, 9.131, 5.807], [3.919, 3.954, 6.237], [5.776, 3.847, 8.285], [0.394, 7.495, 6.139], [2.238, 0.575, 7.493], [6.264, 9.827, 5.624], [9.071, 4.308, 14.996], [7.304, 8.705, 6.252], [2.578, 10.454, 10.56], [0.775, 6.24, 9.458], [9.678, 3.626, 16.346], [9.086, 10.384, 10.25], [6.278, 5.636, 10.266], [2.973, 0.167, 12.113], [2.626, 5.273, 11.349], [7.601, 5.665, 6.335], [6.919, 4.729, 9.089], [7.757, 3.298, 11.397], [7.301, 10.278, 12.156], [7.612, 5.646, 7.957], [3.574, 6.52, 10.82], [9.173, 5.46, 5.888], [7.7, 1.059, 15.425], [2.057, 3.175, 7.876], [10.387, 9.056, 6.295], [1.043, 9.939, 10.216], [5.102, 0.3, 6.281], [6.412, 9.042, 11.614], [5.566, 8.991, 8.631], [1.518, 4.966, 10.162], [2.592, 4.142, 15.558], [6.812, 6.022, 11.761], [7.103, 7.134, 5.798], [5.053, 8.924, 12.477], [1.957, 2.213, 5.462], [8.756, 0.446, 11.818], [1.336, 4.87, 5.978], [6.032, 9.422, 10.099], [7.188, 7.606, 11.73], [3.407, 3.922, 11.585], [10.325, 6.829, 10.62], [2.826, 1.367, 9.825], [6.05, 9.297, 17.14], [4.412, 2.651, 17.83], [6.193, 1.48, 17.628], [7.785, 6.568, 19.443], [0.808, 6.843, 21.595], [6.181, 6.714, 17.428], [8.021, 4.121, 18.597], [7.808, 5.477, 23.071], [9.558, 4.178, 22.7], [4.31, 1.594, 21.598], [4.31, 5.474, 23.067], [9.6, 5.319, 19.017], [7.777, 1.236, 19.591], [0.604, 2.412, 17.343], [7.848, 7.988, 17.71], [6.056, 9.426, 22.697], [6.061, 4.181, 22.698], [4.067, -0.329, 14.49], [6.096, 0.018, 19.054], [6.057, 7.954, 21.305], [8.369, 8.397, 15.39], [0.807, 1.592, 21.599], [9.562, 6.779, 17.632], [0.807, 8.283, 23.12], [7.806, 0.225, 23.074], [4.286, 7.92, 17.564], [9.475, 0.137, 19.045], [9.556, 9.428, 22.698], [2.559, 2.704, 21.313], [9.558, 2.704, 21.312], [7.805, 8.284, 23.117], [4.312, 3.034, 23.124], [4.369, 6.606, 19.288], [2.472, 6.839, 17.602], [4.315, 4.1, 19.308], [4.36, 1.347, 19.468], [4.305, 0.225, 23.07], [9.558, 7.954, 21.308], [2.558, 7.955, 21.308], [3.107, 4.222, 17.134], [7.808, 6.842, 21.592], [2.591, 5.287, 18.916], [0.592, 0.615, 16.014], [4.307, 6.842, 21.593], [2.559, 4.178, 22.7], [0.699, 1.368, 19.366], [0.809, 5.473, 23.068], [9.281, 1.577, 17.619], [6.089, 5.264, 18.928], [0.476, 7.858, 15.567], [0.764, 4.136, 18.576], [0.777, 8.003, 17.748], [7.513, 3.808, 15.168], [7.809, 3.035, 23.124], [7.716, 9.246, 19.213], [9.555, 5.425, 21.112], [9.507, 9.337, 17.438], [7.808, 1.591, 21.599], [2.546, 1.589, 17.713], [0.808, 3.032, 23.127], [2.551, 0.176, 21.113], [4.404, 1.791, 15.868], [2.558, 5.427, 21.113], [9.554, 0.176, 21.114], [2.566, -0.0, 19.005], [4.308, 8.282, 23.121], [6.055, 0.176, 21.113], [7.688, 2.796, 16.983], [0.87, 9.343, 19.208], [0.805, 0.224, 23.072], [6.06, 5.426, 21.11], [6.061, 2.705, 21.31], [2.557, 9.429, 22.698], [8.87, 5.908, 15.262], [1.777, 2.754, 15.496], [5.908, 4.011, 17.265], [0.437, 8.64, 12.074], [2.618, 9.368, 17.165], [5.841, 5.683, 12.986], [6.338, 2.866, 11.963], [9.779, 7.297, 13.336], [2.606, 0.696, 15.667], [2.401, 7.014, 14.697], [9.353, -0.155, 15.326], [5.847, 5.618, 15.404], [10.234, 5.507, 12.37], [3.962, 4.344, 14.674], [5.828, 0.303, 15.651], [1.539, 5.316, 15.306], [4.316, 9.352, 19.1], [4.862, 3.791, 12.938], [0.826, 6.58, 19.471]]}, "run_times": ["melt and quench of 2 cells with the learned potential PET-MAD, 64 runs (163 atoms): 2,152 to 5,158 s each on 4 vCPUs (AMD EPYC, Intel Xeon).", "r²SCAN relaxation, 127 runs (163 atoms): 127 to 1,056 s each on 16 vCPUs (AMD EPYC, Intel Xeon).", "HSE06 single point, 4 runs (163 atoms): 449 to 488 s each on 16 vCPUs (AMD EPYC)."]}